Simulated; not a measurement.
{"defect": "a dangling bond on O, backed by one Hf", "passivant": "F in place of the O", "place": "2.0 Å into the amorphous HfO₂ from interface 1, monolayer MoS₂ under amorphous HfO₂", "stack": "amorphous HfO₂ on monolayer MoS₂", "series": ["one dangling bond's passivants (at H194, a dangling bond on O, backed by one Hf) in a stack of amorphous HfO₂ on monolayer MoS₂, by the passivant", "F in place of the O on the dangling bonds in a stack of amorphous HfO₂ on monolayer MoS₂", "F in place of the X (X is the site's own atom), at the dangling bond that H194 leaves in a stack of amorphous HfO₂ on monolayer MoS₂, and in stacks of the same bonding, by the sheet's metal"], "model": "The clean cell has 198 atoms and is 12.7 × 11.0 Å in the plane. It repeats 6 Å of monolayer MoS₂ and 13 Å of amorphous HfO₂, with no vacuum. The periodic stack alternates unstrained monolayer MoS₂ with amorphous HfO₂, whose outermost O atoms are 11 Å apart, across van der Waals gaps. One S atom has a weak bond of 2.9 Å to an exposed Hf. The oxide's faces have 2.9 hydroxyl groups per nm². The oxide was melted and quenched alone, between flat walls, on the learned potential NEP89, and then annealed on the learned potential PET-MAD, while a restraint kept the film from polarising along the normal. This one was chosen from 8 that r²SCAN+rVV10 relaxed, by their energies, gaps, built-in fields and odd coordinations. r²SCAN+rVV10 aged it by keeping whichever of 252 local disturbances lowered it without ordering the glass further, and relaxed its atoms and its period. It is one model of many possible local structures.", "method": "Plane-wave PAW DFT in our DFT code, with waves that fade out about a cutoff of 510 eV and end at 561, the one k-point (¼, ¼, ¼) and 0.01 eV of Gaussian smearing. The meta-GGA r²SCAN and the screened hybrid HSE06 each relaxed all the atoms, at a fixed lattice. In this stack r²SCAN has rVV10 and HSE06 has D3(BJ), and the others have no dispersion. In the model that corrects for periodic images, the sheet has its bulk crystal's permittivities over one layer's spacing, and a further 0.6 Å of vacuum, with smoothed edges, parts it from the insulator on each side. That width was fitted to the far atoms' potentials in 58 charged states of such stacks with glasses, and in five with h-BN. The learned potential PET-MAD, which knows no charge, relaxed 20 starts of the bare defect and 12 with the passivant, and proposed their forms. Rough neutral single points, and then the relaxed states' orbitals, suggested which charges could be stable with the Fermi level between about -0.8 and 3.7 eV on HSE06's scale below. No charge past ±4 was tried, nor past ±2 in a cell that differs from the clean one only by an O atom or an added H. r²SCAN relaxed the likeliest forms, and any that were built by rule, with the charge +3, +2, +1, 0 or −1 when bare and 0 with the passivant. HSE06 relaxed the lowest of them, and further starts. Each charge's lowest state was then solved again with a free spin and a search for lower electronic states. A charge counts only if it stays at the defect, and its periodic images are removed by this study's own solution of Komsa and Pasquarello's model for layered dielectrics. The single points are only of the charges that HSE06 holds. So small a cell can't show a shallow level. A layer's band edges are calculated apart, in the same functional on a k-mesh, and lined up by the potential at its inner atoms. They are the bulk material's, and lack a thin layer's confinement, though a monolayer's are those of the lone sheet. A crystal's have r²SCAN's shift from spin–orbit coupling, which nothing else has, and a glass's lie in the tails of its bands. No energy has vibrations or temperature.", "known_errors": "Against 10 measured activation energies of H₂'s reaction with dangling bonds and of the H's loss, with zero-point terms, HSE06 was 0.35 eV off on average (16% of their size). That missed our marks, but beat predicting no change between like cases. The others' mean misses were: HISS 0.36 eV (17%), r²SCAN 0.39 eV (18%). At the Si and Ge of a channel, its barriers counted from H₂ in the gas were on average 0.33 eV too low (21%), and its energies to free an H atom 0.48 eV too high (18%). Some of the measured barriers count from H₂ dissolved in the oxide, which could move that first error by 0.1 eV (6%) either way. Those are all in Si, SiGe, SiC or SiO₂, and no other material's, passivant's or step's energy was checked. r²SCAN's anharmonic X–H stretches were on average 2.6% from 12 measured ones, some of them on free surfaces. That failed our check, as it did no better between like cases than predicting no change. Against 10 measured levels of dangling bonds at Si and SiC under SiO₂, HSE06 was 0.58 eV off on average (28% of the gap). That failed our check, as it did no better between like cases than predicting no change. On Si its +1/0 levels were on average 0.31 eV too low (28%), and its 0/−1 levels 0.13 eV too high (12%). On SiC those of a C adatom over a second-layer C, which may not be the measured centre, were 2.01 eV too high (62%). Against 46 measured levels of main-group defects in bulk crystals, placed in the middle of such stacks' channels, HSE06 gave a value for 43, and was 0.13 eV off on average (7% of the gap). That missed our marks, but beat predicting no change between like cases. Against 24 measured levels of transition metals placed likewise, HSE06 was 0.18 eV off on average (13% of the gap). That passed our check. Against 9 measured levels in insulators, which are less surely assigned, HSE06 gave a value for 7, and was 0.54 eV off on average (8% of the insulator's calculated gap), mostly too low. That missed our marks, but beat predicting no change between like cases. Against 36 measured valence offsets at insulators, HSE06 was 0.73 eV off on average (36% of their size), mostly too low. That missed our marks, but beat predicting no change between like cases. HSE06's isotropic hyperfine couplings were a median of 22% from 9 measured ones. That missed our marks, but beat predicting no change between like cases. A 4×4 k-mesh moved r²SCAN's formation energies of seven defects by up to 0.03 eV (about 1%) in a stack on Si that is 12 Å wide, and a Si vacancy's by 0.18 eV (about 5%) in one of 11 Å. The search for forms had one round unless the method says two, and it can miss a lower one, above all in a glass. After one round, a harder search put some charge over 0.1 eV lower in r²SCAN in 18 of 70 random defects, by 0.55 eV on average (19% of those formation energies) and up to 1.3. After two, a third round did so in 8 of 50 others, by 0.47 eV on average (23% of those formation energies) and up to 1.0. A state with fewer than two unpaired electrons had our DFT code's light search for lower electronic states, and its standard one lowered none of 180 such states. In 139 defects, VASP's r²SCAN levels on the same structures differed by 0.02 eV on average (0.8% of the first layer's HSE06 gap). In 73 cases drawn at random, a wider search from another seed found a passivated form over 0.1 eV lower in r²SCAN for 21, by up to 3.44 eV (74% of its binding energy). In 69 cases, VASP's r²SCAN binding energy on the same structures differed by 0.03 eV on average (0.5%).", "notes": ["Bare: The defect may have further levels in its own layer's wider gap, since a charge whose orbital lies in the bands of monolayer MoS₂ can't be kept on it here.", "With the passivant: No other charge was run, as no form had an orbital at the defect that could take one in that range. This cell can't show a shallow level.", "With the passivant: The defect may have further levels in its own layer's wider gap, since a charge whose orbital lies in the bands of monolayer MoS₂ can't be kept on it here."], "conventions": "Edges, levels and orbitals count from each functional's own valence edge of monolayer MoS₂, where that layer comes nearest to the bare defect. A built-in field makes that edge vary with depth, which moves any energy that changes the charge. A binding energy is what it takes to remove the passivant, and a reaction energy is negative where passivation gives energy off. An energy at an edge or at mid-gap has the Fermi level there in monolayer MoS₂, and each defect in its lowest held charge. Atoms keep their numbers in the clean stack, added ones follow those, and z runs across the layers. Each near atom is at its periodic image nearest the defect, so a bond may cross the cell's edge. An IAO charge is an atom's charge in our DFT code's intrinsic atomic orbitals.", "band_edges_eV": {"HSE06": {"monolayer MoS₂": {"valence": 0.0, "conduction": 2.12}, "amorphous HfO₂": {"valence": -0.83, "conduction": 4.72}}, "HISS": {"monolayer MoS₂": {"valence": 0.0, "conduction": 2.14}, "amorphous HfO₂": {"valence": -1.27, "conduction": 5.09}}, "TASK": {"monolayer MoS₂": {"valence": 0.0, "conduction": 1.76}, "amorphous HfO₂": {"valence": -0.37, "conduction": 4.95}}, "r²SCAN": {"monolayer MoS₂": {"valence": 0.0, "conduction": 1.73}, "amorphous HfO₂": {"valence": -0.43, "conduction": 3.99}}}, "reaction_energy_at_mid-gap_eV": {"exchanging atoms with F₂ molecules and O₂ molecules": {"HSE06": -3.55, "HISS": -3.85, "r²SCAN": -3.23}}, "effect on the gap of monolayer MoS₂": {"bare, it has a deep level in the gap; with the passivant, it is neutral across the gap": ["HSE06", "HISS", "r²SCAN"]}, "lowest_held_charges_as_the_Fermi_level_rises_through_that_gap": {"bare": {"HSE06": ["+1", "−1"], "HISS": ["+1", "−1"], "TASK": ["+1", "0", "−1"], "r²SCAN": ["+1", "0", "−1"]}, "passivated": {"HSE06": ["0"], "HISS": ["0"], "r²SCAN": ["0"]}}, "charge_transition_levels_eV": {"bare": {"+1/0, which are never the lowest together in HSE06": {"HSE06": 0.94, "HISS": 1.04, "TASK": 0.27, "r²SCAN": 0.27}, "+1/−1": {"HSE06": 0.89, "HISS": 1.02, "TASK": 0.38, "r²SCAN": 0.42}, "0/−1, which are never the lowest together in HSE06": {"HSE06": 0.84, "HISS": 1.0, "TASK": 0.49, "r²SCAN": 0.58}}, "passivated": "No deep level was found."}, "agreement_of_the_functionals": {"all_give_the_reaction_with_the_elements_one_sign": true, "all_give_one_effect_on_the_gap": true}, "bare_at_mid-gap_in_HSE06": [{"charge": "−1", "net_spin_moment_mu_B": 0, "atoms": [{"atom": "O121", "bonds_angstrom": {"Hf79": 1.886, "Hf77": 2.066}, "bond_angles_degrees": [144.4], "iao_charge": -0.73, "iao_charge_in_the_clean_stack": -0.77}], "new_bonds_angstrom": {"Hf52–O143": 2.27, "Hf58–O159": 2.5, "Hf63–O168": 2.8, "Hf77–O121": 2.07}, "largest_move_of_a_host_atom_angstrom": {"within 5 Å": 1.13, "beyond": 0.29}, "localised_orbitals": [{"eV": -0.08, "spin": "both", "filling": 1.0, "share_on_the_near_atoms": 0.9, "largest_shares": {"O121": 0.46, "O138": 0.14, "O183": 0.11, "O120": 0.07}}], "included_correction_for_periodic_images_eV": 0.04}], "passivated_in_HSE06": [{"charge": "0", "net_spin_moment_mu_B": 0, "atoms": [{"atom": "F199", "bonds_angstrom": {"Hf79": 1.912}, "iao_charge": -0.5}], "new_bonds_angstrom": {"Hf79–F199": 1.91}, "largest_move_of_a_host_atom_angstrom": {"within 5 Å": 0.08, "beyond": 0.03}, "included_correction_for_periodic_images_eV": 0.0, "near_atoms_angstrom": {"F199": [0.0, 0.0, 0.0], "Hf79": [0.46, 0.7, 1.72], "O170": [0.79, 2.61, 0.87], "O120": [0.71, -2.0, 1.96], "O167": [2.34, 0.04, 1.82], "O183": [-1.49, -2.57, 0.2], "O141": [-1.47, 1.68, 1.97], "O138": [-3.12, 0.24, 0.03], "S36": [0.85, 0.45, -2.99], "O100": [-0.27, -0.17, 3.5], "Hf77": [-3.16, -1.65, 0.68], "H191": [2.25, -2.98, -0.47], "S24": [-2.31, 0.45, -2.97], "S21": [-0.72, -2.29, -2.98], "Hf53": [-0.2, -3.78, 1.05], "Hf59": [2.84, -1.99, 1.99], "O168": [-3.04, -0.86, 2.57]}}], "run_times": ["r²SCAN relaxation in our DFT code, 13 runs (197 to 198 atoms): 98 to 682 s each on 16 vCPUs (AMD EPYC).", "search of the defect's forms with the learned potential PET-MAD, 2 runs (197 atoms): 111 to 210 s each on 16 vCPUs (AMD EPYC).", "r²SCAN single point with a search for lower states in our DFT code, 4 runs (197 to 198 atoms): 229 to 556 s each on 16 vCPUs (AMD EPYC).", "r²SCAN rough single points on the proposed forms in our DFT code, 3 runs (197 atoms): 87 to 148 s each on 16 vCPUs (AMD EPYC).", "HSE06 relaxation in our DFT code, 2 runs (197 to 198 atoms): 648 to 1,811 s each on 16 vCPUs (AMD EPYC).", "HSE06 single point with a search for lower states in our DFT code, 4 runs (197 to 198 atoms): 58 to 59 s each on one H200.", "HSE06 relaxation in our DFT code, 3 runs (197 atoms): 27 to 37 s each on one H200.", "HISS single point with a search for lower states in our DFT code, 3 runs (197 atoms): 76 to 87 s each on one H200.", "HISS single point with a search for lower states in our DFT code, 2 runs (197 to 198 atoms): 83 to 92 s each on one H100.", "TASK single point with a search for lower states in our DFT code, 4 runs (197 to 198 atoms): 264 to 665 s each on 16 vCPUs (AMD EPYC).", "r²SCAN relaxation in our DFT code, 2 runs (197 atoms): 18 to 21 s each on one H100.", "r²SCAN single point with a search for lower states in our DFT code (197 atoms): 26 s on one H100.", "HSE06 relaxation in our DFT code (197 atoms): 19 s on one H100.", "HSE06 single point with a search for lower states in our DFT code (197 atoms): 56 s on one H100."]}